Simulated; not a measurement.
{"property": "migration barrier, by several methods", "host": "Y3Al5O12", "host_structure": "garnet", "defect": "interstitial B", "charge": 3, "unpaired_electrons": 0, "definition": "The highest point of the lowest path that was found on which the guest can travel without end in at least one direction, counted from the defect's lowest form (a form is a relaxed local minimum), at a fixed charge and spin. As for diffusion in equilibrium, the path needn't pass through that form, though a guest that starts there has to get out of it first. The guest may take a host atom's site while that atom stays beside it (within 3.3 Å for the lowest form, unless the path has a lower one, and about 4.7 Å on the way, or 0.3 Å more in the larger cell). It leaves out the energy to form the defect, and any trapping at others. That path is r²SCAN's, for travel in all three dimensions. A rough first look in r²SCAN tried the charges +3, +1 and −1. This one was taken as the lowest of those over part of the gap. It needn't be the stable one at a given Fermi level.", "in_every_method": "The structures are r²SCAN's, in fixed supercells on the host's r²SCAN lattice, and the other methods' values are at those. A method shares the doubts of those that it builds on. There is no zero-point, thermal or spin–orbit term, and the two functionals have no added dispersion term. The values are for supercells with no spin polarisation, and a state with opposite moments on two parts of the defect can be lower. A charged cell has a uniform background, and no correction, which would nearly cancel in a barrier.", "check_against_measurements": "The only measured barriers of interstitials in oxides were of H, Li and He in TiO₂, SnO₂ and In₂O₃. The methods agreed far better with each other than with those. The search can miss a lower form or path, which no later method would mend, and a measured barrier can include trapping or be along a harder direction.", "methods": [{"method": "r²SCAN", "program": "dft", "how": "Plane-wave PAW DFT, on the host's r²SCAN lattice, with the supercell fixed and all atoms free. Forms were relaxed from many starts and joined by climbing-image elastic bands, in r²SCAN at 420 eV, in 80 sites with one mean-value k-point. The search then went on from its low forms and hops in 320 sites with the Γ point. In all it took 189 relaxations and 159 bands in r²SCAN. r²SCAN's barrier is from single points on the deciding structures, at 520 eV with one mean-value k-point. Those runs were made earlier, and aren't among the times below.", "known_error": "It missed 5 measured barriers in oxides by 0.42 eV on average (at worst 1.16 too low).", "barrier_eV": 1.27}, {"method": "HSE06", "program": "dft", "how": "r²SCAN's value, plus the change from r²SCAN to HSE06 in self-consistent single points, in 80 sites at 520 eV with one mean-value k-point.", "known_error": "It missed 5 measured barriers in oxides by 0.44 eV on average (at worst 1.17 too low).", "barrier_eV": 1.24}, {"method": "RPA+ on r²SCAN's orbitals", "program": "dft", "how": "r²SCAN's value, plus the change from r²SCAN to exact exchange with random-phase correlation and a local short-range correction, evaluated once on r²SCAN's orbitals. That is for the whole cell of 80 sites at 500 eV, without the cores' correlation, at the one k-point (½, ½, 0).", "known_error": "It missed 5 measured barriers in oxides by 0.47 eV on average (at worst 1.16 too low). Another k-point moved its change by up to 0.24 eV in a test with a small gap, and by 0.03 or less in four others.", "barrier_eV": 1.31, "each_run_with_its_scf": ["9.8 minutes on 32 vCPUs, with 16 GiB", "8.4 minutes on 32 vCPUs, with 16 GiB"]}, {"method": "RPA+ on HSE06's orbitals", "program": "dft", "how": "HSE06's value, plus the change from HSE06 to exact exchange with random-phase correlation and a local short-range correction, evaluated once on HSE06's orbitals. That is for the whole cell of 80 sites at 500 eV, without the cores' correlation, at the one k-point (½, ½, 0).", "known_error": "It missed 5 measured barriers in oxides by 0.47 eV on average (at worst 1.16 too low). Other k-points moved its change by up to 0.05 eV in five hops in Si and Ge.", "barrier_eV": 1.3, "each_run_with_its_scf": ["10.8 minutes on 32 vCPUs, with 25 GiB", "11.8 minutes on 32 vCPUs, with 24 GiB"]}, {"method": "CCSD(T) embedded in RPA+", "program": "dft", "how": "The value in RPA+ on HSE06's orbitals, plus the change when coupled cluster with singles, doubles and perturbative triples replaces it for 56 electrons on and around 1 B, 7 O and 5 Al, in the same cell and at the same k-point. It keeps about 8 to 11 virtual natural orbitals for each occupied one, with an MP2 correction for more. The rest of the crystal stays in RPA+.", "known_error": "It missed 5 measured barriers in oxides by 0.46 eV on average (at worst 1.13 too low). A larger region or more virtual orbitals moved it by up to 0.03 eV in five simple closed-shell hops.", "barrier_eV": 1.32, "each_run_with_its_scf_and_rpa": ["25.8 minutes on 32 vCPUs, with 36 GiB", "30.4 minutes on 32 vCPUs, with 35 GiB"]}], "warnings_in_those_runs": {"correlation_precision": "With these settings, the correlated method runs partly below double precision."}, "structures": {"about": "r²SCAN's places in the smaller cell, in Å, of the atoms near the change, at the minimum and then at the saddle, where like atoms are paired by nearness. The saddle needn't lie beside the minimum, so the arrows needn't show a single hop, and an atom's periodic image may be nearer to the guest than the place that is shown. A star marks CCSD(T)'s region.", "unit_cell_ang": [[12.009, 0.0, 0.0], [0.0, 12.009, 0.0], [0.0, 0.0, 12.009]], "supercell_ang": [[-6.005, 6.005, 6.005], [6.005, -6.005, 6.005], [6.005, 6.005, -6.005]], "atoms": ["B* 0.00 0.00 0.00 → -0.82 -0.01 -0.33", "O* -2.57 -0.98 -1.49 → -1.81 -0.73 -1.08", "O* -1.88 -1.61 2.90 → -2.49 -1.66 3.31", "Al* -0.36 -1.94 1.78 → 0.21 -1.58 0.99", "O* 1.17 -0.59 -0.31 → 0.98 -0.76 -0.37", "O* -0.70 -0.17 1.17 → -0.89 -0.08 1.10", "O* -0.57 1.00 -0.84 → -0.55 1.19 -0.99", "O* 1.29 -1.98 2.27 → 1.34 -1.96 2.20", "O* -1.04 -2.62 0.33 → -1.00 -2.66 0.45", "Al* -1.37 0.08 -2.20 → -1.11 0.21 -2.48", "Al* -1.21 -2.83 4.04 → -1.31 -2.83 3.95", "Al* -4.38 -1.37 -2.07 → -4.56 -1.40 -2.09", "Al* -4.55 -1.23 3.97 → -4.36 -1.31 3.96", "O -0.62 -3.83 2.70 → -0.71 -4.00 2.78", "Y -1.35 0.21 4.19 → -1.38 0.17 4.17", "Y -2.92 -1.30 0.80 → -2.88 -1.44 1.06", "Y -1.33 -2.87 -2.04 → -1.29 -2.88 -2.04", "Al -1.38 1.81 1.07 → -1.41 1.89 1.16", "O -0.11 -1.01 -2.70 → -0.05 -1.07 -2.89", "O -0.08 -1.69 4.72 → -0.12 -1.69 4.56", "O 0.45 2.26 1.24 → 0.42 2.29 1.33", "O -3.78 -3.14 -2.42 → -3.74 -3.08 -2.38", "O -3.74 0.43 4.33 → -3.73 0.44 4.35", "O -4.68 -0.75 2.18 → -4.71 -0.72 2.17", "O -3.04 1.07 0.60 → -3.05 1.14 0.63", "O -4.76 -1.93 -0.27 → -4.64 -1.89 -0.27", "Y 1.89 1.87 -0.58 → 1.77 1.78 -0.53", "O -3.97 -0.74 -3.84 → -3.92 -0.77 -3.75", "O -4.94 0.45 -1.67 → -4.85 0.40 -1.65", "Al -1.39 -4.39 0.89 → -1.35 -4.39 0.98", "O -4.91 -3.04 3.59 → -4.93 -3.08 3.60", "O -3.89 -1.86 5.66 → -3.95 -1.91 5.75", "O -3.14 -3.73 1.33 → -3.14 -3.75 1.35", "O -1.95 1.34 -3.23 → -1.99 1.39 -3.31", "Y 3.07 -1.32 0.97 → 3.18 -1.32 0.96", "O -1.89 -3.94 5.16 → -1.95 -3.94 5.17", "Al 1.68 -1.32 -2.11 → 1.66 -1.37 -2.11", "Al 1.68 -1.32 4.03 → 1.67 -1.32 3.97", "O 1.08 -3.10 -1.68 → 1.03 -3.14 -1.68", "O 0.98 0.44 3.59 → 1.01 0.47 3.58", "Y 1.71 -4.38 2.47 → 1.67 -4.35 2.48"]}, "run_times": ["r²SCAN single point, in the DFT code, 2 runs (81 atoms): 7 to 8 s each on 16 vCPUs (AMD EPYC).", "HSE06 single point, in the DFT code, 2 runs (81 atoms): 28 to 34 s each on 16 vCPUs (AMD EPYC).", "RPA+ single point on r²SCAN's orbitals, in the DFT code, 2 runs (81 atoms): 508 to 588 s each on 32 vCPUs (AMD EPYC).", "RPA+ single point on HSE06's orbitals, in the DFT code, 2 runs (81 atoms): 649 to 708 s each on 32 vCPUs (AMD EPYC).", "CCSD(T) within RPA+ single point on HSE06's orbitals, in the DFT code, 2 runs (81 atoms): 1,547 to 1,824 s each on 32 vCPUs (AMD EPYC)."]}